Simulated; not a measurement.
{"formula": "WSb2O6", "space_group": "P-1", "property": "point defect", "of": {"defect": "N on O's site", "site": ["O", "2i", 0.0246, 0.7439, 0.9432]}, "method": {"name": "r²SCAN supercell at one k-point, searched from several starting structures in PBEsol, relaxed in VASP, given its energies by single points in our DFT code, corrected for its size, and set against HSE06's band edges", "program": "VASP 6.6.1 for the supercells' structures, with our DFT code for their energies, our DFT code for the band edges and the permittivity, and pydefect 0.10.1 for the correction", "known_error": "Twenty-four acceptors' levels were 0.26 eV from measured ones on average, and mostly too deep; formation energies were 0.5 eV off for Schottky and Frenkel pairs, nearly all in halides, and a like calculation of neutral oxygen vacancies was 0.8 eV off. All those tests but the oxygen vacancies' had VASP's energies for the supercells, and not our DFT code's. The cells weren't relaxed again in our DFT code, which would usually change the energies only slightly."}, "notes": ["N₂ and O₂ are taken as no richer than at 1000 K and 1 bar, and all else is at 0 K.", "The remaining notes are on the crystal's structure and ground state.", "The gap in r²SCAN is typically 20 to 30% too narrow, by our tests."], "caution": "Some of these results are doubtful; see the notes after them.", "values": {"host_band_gap_eV": 2.44, "stable_charges": null, "transition_levels": [{"charges": "+3/+2", "above_valence_band_eV": null, "below_conduction_band_eV": null}, {"charges": "+2/+1", "above_valence_band_eV": null, "below_conduction_band_eV": null}, {"charges": "+1/-1", "above_valence_band_eV": null, "below_conduction_band_eV": null}], "formation_energy_with_fermi_level_at_valence_band_top_eV": {"+3": null, "+2": null, "+1": null, "-1": 3.92}, "formation_energy_with_fermi_level_in_mid_gap_eV": 2.7, "growth_for_these_energies": {"favours_the_defect": "most", "chemical_potentials_from_elements_at_0_K_eV": {"N": -1.03, "O": -2.41}, "in_equilibrium_with": ["N₂ gas at 1000 K and 1 bar", "elemental Sb", "solid WO₃ from the Materials Project"]}, "unpaired_electrons": {"+3": null, "+2": null, "+1": 0, "-1": 0}}, "structure": {"cell": {"a": 7.471, "b": 7.501, "c": 10.252, "alpha": 70.81, "beta": 71.17, "gamma": 83.31}, "sites": [["W", "2i", 0.2277, 0.2714, 0.0107], ["W", "2i", 0.2681, 0.7734, -0.0002], ["Sb", "2i", 0.0683, 0.1255, 0.671], ["Sb", "2i", 0.1279, 0.5683, 0.6682], ["Sb", "2i", 0.3787, 0.9235, 0.3335], ["Sb", "2i", 0.425, 0.374, 0.3319], ["O", "2i", 0.0246, 0.7439, 0.9432], ["O", "2i", 0.0895, 0.7337, 0.1866], ["O", "2i", 0.1241, 0.8023, 0.434], ["O", "2i", 0.1942, 0.3774, 0.5635], ["O", "2i", 0.2424, 0.0895, 0.1852], ["O", "2i", 0.2504, 0.4747, 0.0599], ["O", "2i", 0.2453, 0.0253, 0.9435], ["O", "2i", 0.2659, 0.4031, 0.813], ["O", "2i", 0.3079, 0.1173, 0.4354], ["O", "2i", 0.3833, 0.69, 0.5626], ["O", "2i", 0.4011, 0.7576, 0.8147], ["O", "2i", 0.4749, 0.7541, 0.0577]], "relaxed_in": "r²SCAN", "starting_structure": "a calculated one from the Materials Cloud three-dimensional crystals database, as copied in the data set Massive Atomic Diversity"}, "ground_state": {"method": "r²SCAN", "program": "our DFT code", "energy_above_hull_meV_per_atom": 0, "magnetic_order": "none"}, "notes_on_the_results": {"notes": ["Charges from +3 to −1 were calculated, in a supercell of 72 atoms whose images lie 10.0 Å apart. There, at one mean-value k-point, away from Γ, VASP relaxed 17 defect structures with PBEsol, and then, with r²SCAN, the best at each charge that the defect held. A relaxation stops, often at its first step in the second functional, once it is predicted to gain under 4 meV more in the first or 8 meV in the second, and that gain is counted. One that runs out of steps may have up to 50 meV left. The size correction (after Kumagai and Oba) uses a static permittivity of 19 to 76 by axis. Of three sites it is on the one that is lowest at a charge of −1, by 0.21 and 0.21 eV in PBEsol. Its other charges were started only there, and on another site its levels may differ. Of the twelve sites that O has, only three were calculated.", "Aligned by the mean electrostatic potential, HSE06's valence-band top lies 0.42 eV below r²SCAN's, and its conduction-band bottom 0.30 eV above r²SCAN's, whose gap is 1.72 eV with the supercell's settings. These values leave out spin–orbit coupling, which narrows the ground state's gap by 0.02 eV. Unless it is said below, a deep level stays put while those edges move, so its depth changes by that edge's shift.", "The formation energies and levels are from single points in our DFT code with r²SCAN, at the same k-point, on the structures that VASP relaxed: the perfect cell's and the defect's at charges of +3, +2, +1, 0 and −1, and also as the trapped hole distorts it. The elements' energies are our DFT code's too, as the chemical potentials are. The structures, the spins, the orbitals that decide which states count and the relaxation that follows a capture are VASP's. So are r²SCAN's own gap and band edges above, and the energy by which the perfect crystal traps a carrier, which therefore compares only roughly with the energies here.", "At a charge of −1, it has 2 W at 1.76 to 2.05 Å, where O had 2 W at 1.80 to 2.14 Å. At a charge of +2, with one unpaired electron and 78% of the atoms' spin on one N and one O, it has 1 O at 1.35 Å and 1 W at 2.07 Å, where O had 2 W at 1.80 to 2.14 Å (of which 1 W is now 2.16 Å away), and lies 0.7 Å off the site, and one O atom has moved 0.7 Å towards the defect's site. At a charge of +3, it has 1 O at 1.27 Å and 1 W at 2.10 Å, where O had 2 W at 1.80 to 2.14 Å (of which 1 W is now 2.26 Å away), and lies 0.9 Å off the site.", "The following capture's numbers are only for information, and aren't settled, since one of its two states is never stable. At a charge of 0 the defect can capture an electron from the conduction-band bottom, which frees 2.00 eV. The atoms then move, by 2.3 amu^½ Å in mass-weighted distance, and give 0.63 eV to phonons, so the emission peaks at 1.37 eV. Of that relaxation, 0.28 eV is the correction for the cell's size, mostly for the ions' polarisation beyond it. The motion and its forces are only those within the cell. By the forces that set off that motion, the phonons' mean energy is 61 meV, and so the Huang–Rhys factor is 10. That makes the band 0.46 eV wide at half its height in the cold, and 0.51 eV at 300 K. The two states' parabolas cross 0.75 eV up, which is the classical barrier to capture without light. Any error in HSE06's gap passes into these energies. This capture is at the level (0/−1), 0.44 eV above the valence-band top and 2.00 eV below the conduction-band bottom. That isn't among the levels above, since the state at a charge of 0 misses being stable by 0.44 eV where it comes nearest. In that state the hole traps itself. 33% of its orbital is on one N, with 26% in all on two O and 7% on one W nearby. The N's 2 bonds to W, of 1.76 to 2.05 Å, lengthen by between 0.04 and 0.08 Å.", "The closed shell at a charge of +1 came out unstable beside a stable open one, from whose structure it wasn't started. So a lower form or spin of it may have been missed, and its energy and levels aren't settled.", "These numbers aren't settled, and are only for information. With the Fermi level at the valence-band top, the formation energy came out at 2.57 eV at a charge of +1.", "With the Fermi level at the valence-band top, the formation energy is 3.48 eV at a charge of 0. By these runs that charge is never stable.", "By this method, the last hole at a charge of +3 is bound hardly more deeply, if at all, than one that traps itself in the perfect crystal, which gains 0.35 eV with its self-interaction avoided. So it may belong or pass to the host, and that charge may not be stable. Its structure at a charge of +1 isn't described here, and may differ by bonds that are broken or made. Only the nearest neighbours are listed, so longer bonds may be left out. In such a compound of W, HSE06's gap may be too wide as well as too narrow, and the levels' depths err with it. The edges' error also passes into the formation energies of charged states, and of those with a shallow or localised carrier.", "With two or more holes, this defect may have a lower structure than the search found, since the atoms around it can then bond or move in more ways than were tried. So the values that this is likeliest to change aren't given, and the others are for the structures that were found."]}, "run_times": {"this_property": ["Our DFT code, r²SCAN single point (36 atoms, 18 k-points): 23 s on 4 vCPUs (Intel Xeon 6975P-C).", "Our DFT code, HSE06 single point (36 atoms, 18 k-points): 93 s on 32 vCPUs (AMD EPYC).", "Our DFT code, r²SCAN single point with band energies (36 atoms, 45 k-points, bands at 4 k-points): 56 s on 4 vCPUs (Intel Xeon 6975P-C).", "Our DFT code, r²SCAN DFPT Γ-point phonons, permittivity and Born charges with their ground state (36 atoms, 40 k-points, further k-points of its own for the field's response): 6.6 min on 16 vCPUs (AMD EPYC).", "Our DFT code, r²SCAN DFPT Γ-point phonons with their ground state (36 atoms, 140 k-points): 23 min on 16 vCPUs (AMD EPYC).", "pydefect, finite-size charge corrections, 26 runs: 2 to 4 s each on 4 vCPUs, summing to 69 s.", "Our DFT code, r²SCAN single point, 7 runs (72 atoms, 1 k-point): from 25 s (charged cell) to 52 s on 4 vCPUs (Intel Xeon), summing to 4.2 min.", "Our DFT code, r²SCAN single point with band energies (36 atoms, 45 k-points, bands at 12 k-points): 3.3 min on 4 vCPUs (Intel Xeon).", "Its runs, timed or not, include those on the perfect crystal, and any on an element, but not those behind its hull of competing phases."]}}